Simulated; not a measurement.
{"material": "C2/c Nb₂O₅(100) on Fm-3m Au(111)", "what": "A dielectric film's permittivity, and the inverse capacitance of its ideal interface, calculated in r²SCAN+rVV10", "check_against_measurements": "The interface capacitance from this method failed its check against measurements, so it is only an ideal, abrupt interface's and shouldn't be taken for a real device's. On six measured capacitors it did worse than guessing, being about 60 m²/F too low for two of amorphous Al₂O₃, for which sapphire stood in, and from 7 too low to 9 too high for the others. The permittivities were far better than guessing, but also missed the bars that were set beforehand: the static one through a few crystals with soft modes, and the electronic one narrowly.", "cell": {"method": "Both lattices are from r²SCAN+rVV10 in VASP, and the electrode is strained to fit the film. This is the pair's smallest fit, whose faces needn't be those that would grow. The learned potential PET-MAD, with D3's dispersion, relaxed 32 placings and chose the endings and how the two lie. r²SCAN+rVV10 in our DFT code then relaxed the stack to 0.01 eV/Å, within any symmetry that it nearly had, and with the electrode's last 3 Å held where that potential left it. The DFT runs have no spin. It wasn't searched for unstable modes, and nothing tests whether the two would react.", "film": {"bulk_lattice_lengths_A": [12.77, 4.868, 5.545], "atoms": 56, "thickness_between_outer_atoms_A": 23.6, "plane_at_the_interface_before_relaxing": "2 O"}, "electrode": {"bulk_lattice_lengths_A": [4.112, 4.112, 4.112], "atoms": 20, "thickness_between_outer_atoms_A": 10.1, "plane_at_the_interface_before_relaxing": "4 Au", "strain_in_the_plane": "−3.3% and −4.6%"}, "shortest_distance_across": "2.57 Å, from the electrode's Au to the film's O"}, "with_frozen_ions": {"method": "r²SCAN+rVV10, with electrons and then holes drawn in by a charged sheet over the film. The ions are frozen.", "program": "our DFT code", "no_value": "The gate changed the filling of the film's own levels by more than our limit, which is 2% of the added carriers, with both electrons and holes. That says nothing of a real stack's leakage, since this functional's gaps are too narrow and the levels may belong to the film's cut faces."}, "bulk_crystal": {"method": "The dielectric response of the film's bulk crystal in r²SCAN+rVV10, along the film's normal, at 0 K and in a fixed cell", "program": "our DFT code", "known_error": "Against measurements, the electronic value was 5% too high on average (41 crystals). The static one was a median of 5% off (43), but up to 60% too high where a mode is soft, and over three times too high in rutile.", "pressure_at_this_lattice_GPa": 0.1, "static_permittivity": 39.3, "electronic_permittivity": 5.78}, "structure": {"about": "As relaxed above. The first 56 atoms are the film's.", "cell_in_the_plane_A": [[4.868, 0.0], [0.0, 5.545]], "symbols": "O O Nb Nb O O O O O O Nb Nb O O O O Nb Nb O O O O O O Nb Nb O O O O Nb Nb O O O O O O Nb Nb O O O O Nb Nb O O O O O O Nb Nb O O Au Au Au Au Au Au Au Au Au Au Au Au Au Au Au Au Au Au Au Au", "positions_A": "2.56 3.43 42.24; 2.22 0.65 42.24; 3.47 1.79 41.45; 1.31 4.57 41.45; 4.71 0.39 41.43; 0.07 3.16 41.43; 1.89 4.68 39.66; 2.88 1.91 39.66; 0.23 1.05 38.32; 4.54 3.82 38.33; 1.20 5.13 37.93; 3.56 2.36 37.93; 2.04 3.25 37.12; 2.73 0.48 37.12; 0.30 4.97 36.03; 4.47 2.19 36.03; 1.13 3.08 35.21; 3.64 0.31 35.21; 2.11 1.62 34.82; 2.66 4.40 34.82; 4.33 0.78 33.49; 0.43 3.55 33.49; 2.66 2.71 32.15; 2.10 5.49 32.15; 3.64 1.25 31.77; 1.12 4.02 31.77; 4.46 4.92 30.95; 0.30 2.14 30.95; 2.73 1.09 29.86; 2.03 3.86 29.86; 3.56 4.75 29.05; 1.21 1.97 29.05; 4.54 3.29 28.66; 0.22 0.51 28.66; 1.89 2.45 27.32; 2.86 5.22 27.32; 0.22 4.38 25.99; 4.53 1.61 25.99; 1.20 2.91 25.61; 3.55 0.14 25.61; 2.03 1.03 24.78; 2.73 3.81 24.78; 0.29 2.75 23.70; 4.46 -0.02 23.70; 1.12 0.87 22.89; 3.63 3.64 22.89; 2.10 4.95 22.49; 2.66 2.18 22.49; 4.30 4.10 21.16; 0.45 1.32 21.16; 2.53 0.17 19.46; 2.21 2.94 19.45; 3.70 4.25 19.38; 1.04 1.48 19.37; 4.60 2.60 18.61; 0.14 5.38 18.61; 4.07 4.00 6.00; 2.44 4.00 8.58; 3.19 5.41 11.07; 3.95 4.04 13.55; 2.32 4.07 16.13; 4.07 1.23 6.00; 2.44 1.23 8.58; 3.19 2.63 11.08; 3.95 1.27 13.55; 2.29 1.30 16.13; 1.63 5.39 6.00; 0.01 5.39 8.58; 0.76 1.25 11.06; 1.51 5.43 13.55; -0.13 5.45 16.04; 1.63 2.62 6.00; 0.01 2.62 8.58; 0.76 4.02 11.06; 1.51 2.66 13.56; -0.13 2.68 16.04"}, "run_times": ["structure search with the learned potential PET-MAD and D3 (76 atoms): 163 s on 16 vCPUs (AMD EPYC).", "r²SCAN+rVV10 relaxation of the stack in our DFT code (76 atoms): 743 s on 16 vCPUs (AMD EPYC).", "r²SCAN+rVV10 gating of the stack with frozen ions in our DFT code, 2 runs (76 atoms): 812 to 908 s each on 16 vCPUs (Intel Xeon).", "r²SCAN+rVV10 dielectric response of the bulk crystal in our DFT code (14 atoms): 146 s on 16 vCPUs (AMD EPYC)."]}